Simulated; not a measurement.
{"formula": "InTe", "space_group": "P-6m2", "property": "second-order optical susceptibility", "method": {"name": "r²SCAN perturbation theory to third order, for the electrons at low frequency with the ions held, on the structure from r²SCAN+rVV10", "program": "The DFT code, with our own scripts for the figures over directions", "known_error": "In our tests on CdTe, ZnGeP₂, GaAs and ZnO, whose gaps in r²SCAN are under 1.5 eV, the largest entries were 1.2, 1.2, 1.35 and 3.2 times those measured with infrared light (ZnO's by Zu et al., arXiv:2304.14532), and a smaller entry was far rougher."}, "notes": ["The response has local fields but no excitons, and keeps r²SCAN's own gap, which is about 0.8 eV on its k-mesh, though a mesh can miss the band edges.", "d is half of χ⁽²⁾, in Voigt's notation with x along a and z along c. Symmetry, and Kleinman's at low frequency, gives the entries that aren't listed, and all change sign in the inverted crystal.", "A powder's d is Kurtz and Perry's root mean square over orientations, which ignores phase matching. The largest d is a size, without its sign.", "A direction in square brackets is a lattice vector's.", "The values leave out spin–orbit coupling.", "The remaining notes are on the crystal's structure and ground state.", "Without spin–orbit coupling, a narrow gap in r²SCAN+rVV10 of a compound of Sb, Te, Hg or Tl can be too wide as well as too narrow."], "structure": {"cell": {"a": 4.312, "c": 17.774}, "sites": [["In", "2g", 0, 0, 0.0782], ["In", "2h", "1/3", "2/3", 0.4218], ["Te", "2g", 0, 0, 0.3443], ["Te", "2i", "2/3", "1/3", 0.1558]], "relaxed_in": "r²SCAN+rVV10", "starting_structure": "a guess, made by putting other elements into another crystal's structure, and relaxing or resizing it with learned potentials"}, "values": {"powder_d_pm_per_V": 44.9, "largest_d_with_pump_and_harmonic_polarised_alike_pm_per_V": 65.0, "light_polarised_for_that_d": "along [1 −1 0]", "d_pm_per_V": {"d22": -65.0}, "refractive_indices_for_light_polarised": {"across c": 2.96, "along c": 2.851}, "miller_ratio_pm_per_V": 0.104}, "ground_state": {"method": "r²SCAN+rVV10", "program": "dft", "energy_above_hull_meV_per_atom": 0, "magnetic_order": "none"}, "notes_on_the_results": {"notes": ["Miller's ratio is the powder's d over the cube of the mean linear susceptibility. The run bounds its own numerical error at 0.21 pm/V in an entry of d."]}, "run_times": {"this_property": ["r²SCAN DFPT Raman tensors and χ⁽²⁾ with their ground state (8 atoms, 72 k-points, 300-point k-mesh for the density and further k-points of its own for the field's response): 3.7 min on 16 vCPUs (AMD EPYC)."]}}